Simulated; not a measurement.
{"material": "amorphous Ga₂Mg₂O₅ on GaN", "family": "amorphous insulators on GaN and silicon carbide", "design": {"channel": "GaN", "host": "Mg", "guest": "Ga", "share": 0.5, "nitrogen": 0}, "what": "one periodic stack of amorphous Ga₂Mg₂O₅ and GaN(0001), with two interfaces", "formula": "Ga150Mg30H18N120O84", "method": "Quenched from the melt with the learned potential PET-MAD, and partly relaxed in r²SCAN with the channel's inner planes held. The barriers use this stack's line-up, HSE06 edges for the channel, and dielectric-dependent PBE0 edges for the vibrating glass. The channel is two mirrored halves, whose backs are capped with hydrogen and face each other across a gap.", "check_against_measurements": {"summary": "Barriers for holes were compared with 18 photoemission values from three groups, mostly of simple oxides on GaN. A change of insulator within one group's values was 0.63 eV off, against 1.03 eV for predicting no change, but among the metal oxides alone it was hardly better than predicting no change. Barriers for electrons failed the same check (1.6 eV off, no better than no change), and oxynitrides, the interface's own dipole and the other properties are unchecked.", "properties": {"barrier for holes": {"bar": "missed, with an error in a change of 0.63 eV, where 0.5 was allowed and predicting no change gives 1.03", "least_change_taken_as_resolved": "0.65 eV"}}, "failed": {"barrier for electrons": "an error in a change of 1.63 eV, against a bar of 0.50 and 1.60 for predicting no change"}}, "caveats": ["The hybrid's gaps of these glasses can miss those of real films by about 2 eV either way. Silica's is 9.9 eV against a measured 8.9 (Afanas'ev and Stesmans, 2000), and MgO's barriers on GaN are 2.3 eV for holes and 0.1 for electrons, against a measured 1.2 and 2.8 (Supardan and colleagues, 2019)."], "caution": "Some of these results are doubtful; see the notes after them.", "against_photoemission": "This very pair wasn't compared. In the check's Ga₂O₃ on GaN, the insulator's conduction edge over the channel's valence edge is 0.38 eV below one group's measured value, and the barrier for holes is within 0.1 eV of one group's measured value. In the check's MgO on GaN, the insulator's conduction edge over the channel's valence edge is 2.91 eV below one group's measured value, and the barrier for holes is 1.12 eV above one group's measured value. This design may miss by another amount.", "quench_ps": 13.8, "barriers_ev": {"electrons": 0.4, "holes": 1.601}, "r2scan_gap_at_one_k_point_ev": 2.343, "largest_force_left_ev_angstrom": 0.116, "structure_from_learned_potential": {"lattice_angstrom": [[9.567, 5.524, 0.0], [-9.567, 5.524, 0.0], [0.0, 0.0, 46.455]], "sites_fractional": [["Ga", 0.0035, 0.5028, 0.604], ["Ga", 0.1721, 0.8393, 0.6036], ["Ga", 0.0037, 0.0022, 0.6041], ["Ga", 0.1731, 0.3376, 0.6054], ["Ga", 0.3385, 0.6716, 0.6045], ["Ga", 0.3382, 0.1709, 0.6038], ["Ga", 0.5024, 0.5018, 0.6035], ["Ga", 0.6717, 0.8374, 0.6038], ["Ga", 0.5042, 0.0025, 0.604], ["Ga", 0.6722, 0.3386, 0.6027], ["Ga", 0.8386, 0.6694, 0.602], ["Ga", 0.8362, 0.1685, 0.6043], ["N", 0.1704, 0.6702, 0.5908], ["N", 0.3385, 0.004, 0.5901], ["N", 0.1699, 0.1697, 0.5907], ["N", 0.3363, 0.5042, 0.5904], ["N", 0.5043, 0.8365, 0.5902], ["N", 0.504, 0.3364, 0.5896], ["N", 0.67, 0.6694, 0.59], ["N", 0.8379, 0.0036, 0.5902], ["N", 0.6701, 0.1692, 0.5903], ["N", 0.8391, 0.5028, 0.5892], ["N", 0.0053, 0.8376, 0.5897], ["N", 0.0043, 0.3356, 0.5911], ["Ga", 0.1672, 0.667, 0.5484], ["Ga", 0.3342, 0.0007, 0.5481], ["Ga", 0.167, 0.1672, 0.5485], ["Ga", 0.3334, 0.5004, 0.5483], ["Ga", 0.5005, 0.8336, 0.5482], ["Ga", 0.5003, 0.3336, 0.5479], ["Ga", 0.6667, 0.667, 0.548], ["Ga", 0.834, 0.0005, 0.5482], ["Ga", 0.6671, 0.1667, 0.5482], ["Ga", 0.8342, 0.5002, 0.5476], ["Ga", 0.001, 0.8343, 0.5478], ["Ga", 0.0008, 0.3335, 0.5487], ["N", 0.0, 0.5, 0.5343], ["N", 0.1667, 0.8333, 0.5343], ["N", 0.0, 0.0, 0.5343], ["N", 0.1667, 0.3333, 0.5343], ["N", 0.3333, 0.6667, 0.5343], ["N", 0.3333, 0.1667, 0.5343], ["N", 0.5, 0.5, 0.5343], ["N", 0.6667, 0.8333, 0.5343], ["N", 0.5, 0.0, 0.5343], ["N", 0.6667, 0.3333, 0.5343], ["N", 0.8333, 0.6667, 0.5343], ["N", 0.8333, 0.1667, 0.5343], ["Ga", 0.0, 0.5, 0.4922], ["Ga", 0.1667, 0.8333, 0.4922], ["Ga", 0.0, 0.0, 0.4922], ["Ga", 0.1667, 0.3333, 0.4922], ["Ga", 0.3333, 0.6667, 0.4922], ["Ga", 0.3333, 0.1667, 0.4922], ["Ga", 0.5, 0.5, 0.4922], ["Ga", 0.6667, 0.8333, 0.4922], ["Ga", 0.5, 0.0, 0.4922], ["Ga", 0.6667, 0.3333, 0.4922], ["Ga", 0.8333, 0.6667, 0.4922], ["Ga", 0.8333, 0.1667, 0.4922], ["N", 0.1667, 0.6667, 0.4784], ["N", 0.3333, 1.0, 0.4784], ["N", 0.1667, 0.1667, 0.4784], ["N", 0.3333, 0.5, 0.4784], ["N", 0.5, 0.8333, 0.4784], ["N", 0.5, 0.3333, 0.4784], ["N", 0.6667, 0.6667, 0.4784], ["N", 0.8333, 1.0, 0.4784], ["N", 0.6667, 0.1667, 0.4784], ["N", 0.8333, 0.5, 0.4784], ["N", 0.0, 0.8333, 0.4784], ["N", 1.0, 0.3333, 0.4784], ["Ga", 0.1667, 0.6667, 0.4362], ["Ga", 0.3333, 1.0, 0.4362], ["Ga", 0.1667, 0.1667, 0.4362], ["Ga", 0.3333, 0.5, 0.4362], ["Ga", 0.5, 0.8333, 0.4362], ["Ga", 0.5, 0.3333, 0.4362], ["Ga", 0.6667, 0.6667, 0.4362], ["Ga", 0.8333, 1.0, 0.4362], ["Ga", 0.6667, 0.1667, 0.4362], ["Ga", 0.8333, 0.5, 0.4362], ["Ga", 0.0, 0.8333, 0.4362], ["Ga", 1.0, 0.3333, 0.4362], ["N", 0.0, 0.5, 0.4225], ["N", 0.1667, 0.8333, 0.4225], ["N", 0.0, 0.0, 0.4225], ["N", 0.1667, 0.3333, 0.4225], ["N", 0.3333, 0.6667, 0.4225], ["N", 0.3333, 0.1667, 0.4225], ["N", 0.5, 0.5, 0.4225], ["N", 0.6667, 0.8333, 0.4225], ["N", 0.5, 0.0, 0.4225], ["N", 0.6667, 0.3333, 0.4225], ["N", 0.8333, 0.6667, 0.4225], ["N", 0.8333, 0.1667, 0.4225], ["Ga", 0.0, 0.5, 0.3803], ["Ga", 0.1667, 0.8333, 0.3803], ["Ga", 0.0, 0.0, 0.3803], ["Ga", 0.1667, 0.3333, 0.3803], ["Ga", 0.3333, 0.6667, 0.3803], ["Ga", 0.3333, 0.1667, 0.3803], ["Ga", 0.5, 0.5, 0.3803], ["Ga", 0.6667, 0.8333, 0.3803], ["Ga", 0.5, 0.0, 0.3803], ["Ga", 0.6667, 0.3333, 0.3803], ["Ga", 0.8333, 0.6667, 0.3803], ["Ga", 0.8333, 0.1667, 0.3803], ["N", 0.1667, 0.6667, 0.3666], ["N", 0.3333, 1.0, 0.3666], ["N", 0.1667, 0.1667, 0.3666], ["N", 0.3333, 0.5, 0.3666], ["N", 0.5, 0.8333, 0.3666], ["N", 0.5, 0.3333, 0.3666], ["N", 0.6667, 0.6667, 0.3666], ["N", 0.8333, 1.0, 0.3666], ["N", 0.6667, 0.1667, 0.3666], ["N", 0.8333, 0.5, 0.3666], ["N", 0.0, 0.8333, 0.3666], ["N", 1.0, 0.3333, 0.3666], ["H", 0.3333, 1.0, 0.3446], ["H", 0.1667, 0.1667, 0.3446], ["H", 0.3333, 0.5, 0.3446], ["H", 0.5, 0.8333, 0.3446], ["H", 0.6667, 0.6667, 0.3446], ["H", 0.6667, 0.1667, 0.3446], ["H", 0.8333, 0.5, 0.3446], ["H", 0.0, 0.8333, 0.3446], ["H", 1.0, 0.3333, 0.3446], ["Ga", 0.9959, 0.4912, 0.9985], ["Ga", 0.1577, 0.827, 0.0006], ["Ga", 0.9976, 0.9976, 1.0], ["Ga", 0.162, 0.3291, 0.0001], ["Ga", 0.3295, 0.6636, 0.9997], ["Ga", 0.3292, 0.1604, 0.0005], ["Ga", 0.4993, 0.496, 0.0005], ["Ga", 0.6608, 0.8296, 0.0006], ["Ga", 0.4937, 0.9967, 0.0006], ["Ga", 0.6611, 0.3279, 0.9989], ["Ga", 0.8291, 0.663, 0.9986], ["Ga", 0.8284, 0.1596, 0.0021], ["N", 0.1612, 0.6612, 0.0132], ["N", 0.326, 0.9939, 0.0141], ["N", 0.165, 0.1645, 0.0137], ["N", 0.3307, 0.4967, 0.0131], ["N", 0.494, 0.8303, 0.0141], ["N", 0.4952, 0.328, 0.0139], ["N", 0.6623, 0.663, 0.014], ["N", 0.8299, 0.9939, 0.0144], ["N", 0.6618, 0.1624, 0.0141], ["N", 0.83, 0.4947, 0.0123], ["N", 0.9948, 0.8302, 0.0141], ["N", 0.9962, 0.3276, 0.0144], ["Ga", 0.1659, 0.6658, 0.0555], ["Ga", 0.3324, 0.9992, 0.056], ["Ga", 0.1665, 0.1664, 0.0558], ["Ga", 0.3333, 0.4998, 0.0555], ["Ga", 0.4993, 0.8329, 0.0559], ["Ga", 0.4997, 0.3327, 0.0558], ["Ga", 0.6667, 0.6664, 0.0557], ["Ga", 0.8332, 0.9989, 0.0561], ["Ga", 0.666, 0.1665, 0.0559], ["Ga", 0.8332, 0.4995, 0.0549], ["Ga", 0.9991, 0.8329, 0.0558], ["Ga", 0.9999, 0.3333, 0.0561], ["N", 0.0, 0.5, 0.0697], ["N", 0.1667, 0.8333, 0.0697], ["N", 0.0, 0.0, 0.0697], ["N", 0.1667, 0.3333, 0.0697], ["N", 0.3333, 0.6667, 0.0697], ["N", 0.3333, 0.1667, 0.0697], ["N", 0.5, 0.5, 0.0697], ["N", 0.6667, 0.8333, 0.0697], ["N", 0.5, 0.0, 0.0697], ["N", 0.6667, 0.3333, 0.0697], ["N", 0.8333, 0.6667, 0.0697], ["N", 0.8333, 0.1667, 0.0697], ["Ga", 0.0, 0.5, 0.1118], ["Ga", 0.1667, 0.8333, 0.1118], ["Ga", 0.0, 0.0, 0.1118], ["Ga", 0.1667, 0.3333, 0.1118], ["Ga", 0.3333, 0.6667, 0.1118], ["Ga", 0.3333, 0.1667, 0.1118], ["Ga", 0.5, 0.5, 0.1118], ["Ga", 0.6667, 0.8333, 0.1118], ["Ga", 0.5, 0.0, 0.1118], ["Ga", 0.6667, 0.3333, 0.1118], ["Ga", 0.8333, 0.6667, 0.1118], ["Ga", 0.8333, 0.1667, 0.1118], ["N", 0.1667, 0.6667, 0.1256], ["N", 0.3333, 1.0, 0.1256], ["N", 0.1667, 0.1667, 0.1256], ["N", 0.3333, 0.5, 0.1256], ["N", 0.5, 0.8333, 0.1256], ["N", 0.5, 0.3333, 0.1256], ["N", 0.6667, 0.6667, 0.1256], ["N", 0.8333, 1.0, 0.1256], ["N", 0.6667, 0.1667, 0.1256], ["N", 0.8333, 0.5, 0.1256], ["N", 0.0, 0.8333, 0.1256], ["N", 1.0, 0.3333, 0.1256], ["Ga", 0.1667, 0.6667, 0.1677], ["Ga", 0.3333, 1.0, 0.1677], ["Ga", 0.1667, 0.1667, 0.1677], ["Ga", 0.3333, 0.5, 0.1677], ["Ga", 0.5, 0.8333, 0.1677], ["Ga", 0.5, 0.3333, 0.1677], ["Ga", 0.6667, 0.6667, 0.1677], ["Ga", 0.8333, 1.0, 0.1677], ["Ga", 0.6667, 0.1667, 0.1677], ["Ga", 0.8333, 0.5, 0.1677], ["Ga", 0.0, 0.8333, 0.1677], ["Ga", 1.0, 0.3333, 0.1677], ["N", 0.0, 0.5, 0.1815], ["N", 0.1667, 0.8333, 0.1815], ["N", 0.0, 0.0, 0.1815], ["N", 0.1667, 0.3333, 0.1815], ["N", 0.3333, 0.6667, 0.1815], ["N", 0.3333, 0.1667, 0.1815], ["N", 0.5, 0.5, 0.1815], ["N", 0.6667, 0.8333, 0.1815], ["N", 0.5, 0.0, 0.1815], ["N", 0.6667, 0.3333, 0.1815], ["N", 0.8333, 0.6667, 0.1815], ["N", 0.8333, 0.1667, 0.1815], ["Ga", 0.0, 0.5, 0.2236], ["Ga", 0.1667, 0.8333, 0.2236], ["Ga", 0.0, 0.0, 0.2236], ["Ga", 0.1667, 0.3333, 0.2236], ["Ga", 0.3333, 0.6667, 0.2236], ["Ga", 0.3333, 0.1667, 0.2236], ["Ga", 0.5, 0.5, 0.2236], ["Ga", 0.6667, 0.8333, 0.2236], ["Ga", 0.5, 0.0, 0.2236], ["Ga", 0.6667, 0.3333, 0.2236], ["Ga", 0.8333, 0.6667, 0.2236], ["Ga", 0.8333, 0.1667, 0.2236], ["N", 0.1667, 0.6667, 0.2374], ["N", 0.3333, 1.0, 0.2374], ["N", 0.1667, 0.1667, 0.2374], ["N", 0.3333, 0.5, 0.2374], ["N", 0.5, 0.8333, 0.2374], ["N", 0.5, 0.3333, 0.2374], ["N", 0.6667, 0.6667, 0.2374], ["N", 0.8333, 1.0, 0.2374], ["N", 0.6667, 0.1667, 0.2374], ["N", 0.8333, 0.5, 0.2374], ["N", 0.0, 0.8333, 0.2374], ["N", 1.0, 0.3333, 0.2374], ["H", 0.3333, 1.0, 0.2594], ["H", 0.1667, 0.1667, 0.2594], ["H", 0.3333, 0.5, 0.2594], ["H", 0.5, 0.8333, 0.2594], ["H", 0.6667, 0.6667, 0.2594], ["H", 0.6667, 0.1667, 0.2594], ["H", 0.8333, 0.5, 0.2594], ["H", 0.0, 0.8333, 0.2594], ["H", 1.0, 0.3333, 0.2594], ["O", 0.84, 0.2978, 0.9148], ["O", 0.4928, 0.1243, 0.8015], ["O", 0.5154, 0.8704, 0.6898], ["Ga", 0.6773, 0.0221, 0.6692], ["Ga", 0.8401, 0.8373, 0.665], ["O", 0.5418, 0.32, 0.9048], ["Mg", 0.2303, 0.7746, 0.7258], ["O", 0.5291, 0.3685, 0.6878], ["O", 0.8253, 0.9904, 0.6875], ["Mg", 0.256, 0.6647, 0.8112], ["O", 0.0053, 0.5059, 0.6447], ["O", 0.6859, 0.3536, 0.6426], ["O", 0.628, 0.9267, 0.8091], ["O", 0.7688, 0.9806, 0.8667], ["O", 0.0147, 0.0079, 0.8533], ["O", 0.3256, 0.2691, 0.7995], ["O", 0.2794, 0.1784, 0.8584], ["Ga", 0.3495, 0.8434, 0.6657], ["Ga", 0.3555, 0.9944, 0.7779], ["Mg", 0.6948, 0.5628, 0.8303], ["Mg", 0.8184, 0.9864, 0.937], ["Mg", 0.7067, 0.3652, 0.7161], ["O", 0.6376, 0.407, 0.7963], ["O", 0.4925, 0.6626, 0.9176], ["O", 0.3434, 0.6947, 0.7384], ["O", 0.2637, 0.8231, 0.7934], ["Ga", 0.392, 0.095, 0.7253], ["O", 0.1903, 0.1721, 0.6859], ["Mg", 0.0532, 0.0097, 0.761], ["Ga", 0.4851, 0.8284, 0.9396], ["Mg", 0.8051, 0.8243, 0.8734], ["Mg", 0.0078, 0.66, 0.8584], ["O", 0.0769, 0.6041, 0.9005], ["Mg", 0.9488, 0.1299, 0.8768], ["O", 0.3597, 0.51, 0.6915], ["Mg", 0.6638, 0.3152, 0.8745], ["Mg", 0.6703, 0.1622, 0.9405], ["Mg", 0.6869, 0.2646, 0.7745], ["Mg", 0.0099, 0.501, 0.7578], ["Mg", 0.5163, 0.1846, 0.6645], ["Mg", 0.1455, 0.1741, 0.8234], ["O", 0.8244, 0.827, 0.9145], ["Mg", 0.2661, 0.7613, 0.88], ["Mg", 0.7214, 0.7078, 0.7604], ["Mg", 0.9508, 0.3785, 0.8242], ["Ga", 0.0156, 0.6757, 0.6654], ["O", 0.4581, 0.8068, 0.8677], ["Ga", 0.1732, 0.0086, 0.6686], ["O", 0.506, 0.0034, 0.6445], ["O", 0.1575, 0.324, 0.9596], ["O", 0.1678, 0.003, 0.9148], ["O", 0.4751, 0.9906, 0.9606], ["Ga", 0.4852, 0.3188, 0.9423], ["O", 0.3502, 0.4697, 0.871], ["O", 0.6196, 0.6842, 0.8534], ["Ga", 0.578, 0.7476, 0.8183], ["Mg", 0.1551, 0.658, 0.9404], ["O", 0.0027, 0.9948, 0.6445], ["O", 0.7037, 0.5432, 0.7384], ["O", 0.3292, 0.8379, 0.9192], ["Mg", 0.5331, 0.3946, 0.761], ["Mg", 0.5599, 0.5563, 0.7139], ["O", 0.8435, 0.3386, 0.7432], ["O", 0.4162, 0.9499, 0.7421], ["O", 0.6879, 0.1969, 0.6865], ["O", 0.6354, 0.9852, 0.9194], ["O", 0.7003, 0.002, 0.7508], ["O", 0.8747, 0.7217, 0.8459], ["O", 0.0067, 0.0096, 0.9602], ["Ga", 0.9679, 0.2789, 0.7281], ["Ga", 0.6808, 0.5097, 0.6627], ["O", 0.6459, 0.8315, 0.9611], ["O", 0.3158, 0.3146, 0.919], ["O", 0.8468, 0.5149, 0.6874], ["O", 0.0344, 0.5599, 0.7982], ["O", 0.3459, 0.1758, 0.6436], ["Ga", 0.9556, 0.4255, 0.8887], ["O", 0.5509, 0.3798, 0.8507], ["O", 0.1826, 0.6053, 0.8493], ["Ga", 0.4807, 0.6578, 0.8785], ["O", 0.1828, 0.8506, 0.6441], ["O", 0.8352, 0.172, 0.6446], ["O", 0.6813, 0.8466, 0.6436], ["O", 0.1406, 0.3567, 0.8161], ["O", 0.042, 0.8742, 0.7935], ["Mg", 0.6691, 0.682, 0.9404], ["O", 0.546, 0.243, 0.7421], ["Ga", 0.0747, 0.7367, 0.7845], ["O", 0.9986, 0.3327, 0.6892], ["O", 0.3257, 0.146, 0.9591], ["Mg", 0.5157, 0.6819, 0.6647], ["Ga", 0.1975, 0.447, 0.8514], ["Mg", 0.9782, 0.837, 0.9394], ["Ga", 0.3046, 0.5194, 0.7295], ["Ga", 0.4016, 0.3266, 0.8816], ["O", 0.1701, 0.8484, 0.8624], ["O", 0.8261, 0.6795, 0.9603], ["O", 0.3305, 0.6605, 0.9593], ["O", 0.8933, 0.8498, 0.7413], ["O", 0.5034, 0.4987, 0.6433], ["O", 0.8252, 0.153, 0.9624], ["O", 0.0174, 0.3249, 0.8655], ["O", 0.1864, 0.3464, 0.6453], ["Mg", 0.3425, 0.4915, 0.9408], ["Ga", 0.8495, 0.3417, 0.6664], ["O", 0.6912, 0.6693, 0.6825], ["O", 0.9984, 0.1641, 0.9176], ["O", 0.337, 0.0152, 0.6892], ["Mg", 0.3052, 0.4305, 0.7883], ["O", 0.0467, 0.6871, 0.7452], ["Mg", 0.0176, 0.1729, 0.6684], ["Ga", 0.3011, 0.968, 0.9409], ["Mg", 0.1812, 0.51, 0.6674], ["O", 0.6223, 0.7577, 0.7312], ["O", 0.6035, 0.1239, 0.8642], ["O", 0.8491, 0.6694, 0.6417], ["O", 0.4157, 0.4695, 0.7502], ["Ga", 0.1522, 0.1588, 0.9361], ["Ga", 0.3441, 0.333, 0.6674], ["Ga", 0.976, 0.2994, 0.9428], ["O", 0.7926, 0.2119, 0.8025], ["O", 0.9459, 0.0379, 0.7984], ["Ga", 0.6138, 0.9781, 0.8802], ["O", 0.0214, 0.4761, 0.9594], ["O", 0.7265, 0.7313, 0.8016], ["O", 0.5044, 0.4857, 0.9598], ["O", 0.6257, 0.296, 0.9601], ["Ga", 0.4754, 0.2772, 0.8174], ["O", 0.402, 0.617, 0.8071], ["Ga", 0.5214, 0.8532, 0.7329], ["Ga", 0.8116, 0.9505, 0.7271], ["Mg", 0.8933, 0.6915, 0.7196], ["O", 0.9717, 0.1237, 0.7395], ["Ga", 0.7894, 0.0493, 0.7876], ["O", 0.8586, 0.4485, 0.8576], ["Ga", 0.9148, 0.869, 0.8193], ["Mg", 0.6153, 0.081, 0.8252], ["O", 0.0022, 0.8261, 0.6853], ["O", 0.251, 0.0447, 0.7533], ["Ga", 0.1646, 0.0, 0.8734], ["O", 0.1839, 0.6957, 0.6861], ["O", 0.3482, 0.6846, 0.6447], ["O", 0.1444, 0.8211, 0.9599], ["O", 0.13, 0.4245, 0.7463]]}, "structure_after_r2scan": {"lattice_angstrom": [[9.567, 5.524, 0.0], [-9.567, 5.524, 0.0], [0.0, 0.0, 46.455]], "sites_fractional": [["Ga", 0.0042, 0.505, 0.6042], ["Ga", 0.1727, 0.8415, 0.6038], ["Ga", 0.0045, 0.0045, 0.6044], ["Ga", 0.1735, 0.3396, 0.6056], ["Ga", 0.3392, 0.6735, 0.6046], ["Ga", 0.3389, 0.1729, 0.604], ["Ga", 0.5031, 0.5038, 0.6036], ["Ga", 0.6723, 0.8395, 0.6039], ["Ga", 0.5048, 0.0048, 0.604], ["Ga", 0.6728, 0.3406, 0.6029], ["Ga", 0.8396, 0.6714, 0.6022], ["Ga", 0.8371, 0.1707, 0.6046], ["N", 0.1711, 0.6724, 0.5909], ["N", 0.3391, 0.006, 0.5901], ["N", 0.1707, 0.1717, 0.5908], ["N", 0.337, 0.506, 0.5904], ["N", 0.505, 0.8387, 0.5902], ["N", 0.5047, 0.3383, 0.5897], ["N", 0.671, 0.6713, 0.5902], ["N", 0.8389, 0.0058, 0.5903], ["N", 0.671, 0.1714, 0.5905], ["N", 0.8397, 0.5048, 0.5893], ["N", 0.006, 0.8398, 0.5899], ["N", 0.005, 0.3379, 0.5912], ["Ga", 0.1673, 0.6672, 0.5485], ["Ga", 0.3343, 0.0008, 0.5482], ["Ga", 0.167, 0.1674, 0.5487], ["Ga", 0.3334, 0.5005, 0.5485], ["Ga", 0.5005, 0.8338, 0.5483], ["Ga", 0.5004, 0.3338, 0.548], ["Ga", 0.6668, 0.6671, 0.5482], ["Ga", 0.8342, 0.0007, 0.5484], ["Ga", 0.6671, 0.1668, 0.5483], ["Ga", 0.8343, 0.5003, 0.5477], ["Ga", 0.0011, 0.8345, 0.548], ["Ga", 0.0009, 0.3337, 0.5488], ["N", 0.0, 0.5, 0.5343], ["N", 0.1667, 0.8333, 0.5343], ["N", 0.0, 0.0, 0.5343], ["N", 0.1667, 0.3333, 0.5343], ["N", 0.3333, 0.6667, 0.5343], ["N", 0.3333, 0.1667, 0.5343], ["N", 0.5, 0.5, 0.5343], ["N", 0.6667, 0.8333, 0.5343], ["N", 0.5, 0.0, 0.5343], ["N", 0.6667, 0.3333, 0.5343], ["N", 0.8333, 0.6667, 0.5343], ["N", 0.8333, 0.1667, 0.5343], ["Ga", 0.0, 0.5, 0.4922], ["Ga", 0.1667, 0.8333, 0.4922], ["Ga", 0.0, 0.0, 0.4922], ["Ga", 0.1667, 0.3333, 0.4922], ["Ga", 0.3333, 0.6667, 0.4922], ["Ga", 0.3333, 0.1667, 0.4922], ["Ga", 0.5, 0.5, 0.4922], ["Ga", 0.6667, 0.8333, 0.4922], ["Ga", 0.5, 0.0, 0.4922], ["Ga", 0.6667, 0.3333, 0.4922], ["Ga", 0.8333, 0.6667, 0.4922], ["Ga", 0.8333, 0.1667, 0.4922], ["N", 0.1667, 0.6667, 0.4784], ["N", 0.3333, 1.0, 0.4784], ["N", 0.1667, 0.1667, 0.4784], ["N", 0.3333, 0.5, 0.4784], ["N", 0.5, 0.8333, 0.4784], ["N", 0.5, 0.3333, 0.4784], ["N", 0.6667, 0.6667, 0.4784], ["N", 0.8333, 1.0, 0.4784], ["N", 0.6667, 0.1667, 0.4784], ["N", 0.8333, 0.5, 0.4784], ["N", 0.0, 0.8333, 0.4784], ["N", 1.0, 0.3333, 0.4784], ["Ga", 0.1667, 0.6667, 0.4362], ["Ga", 0.3333, 1.0, 0.4362], ["Ga", 0.1667, 0.1667, 0.4362], ["Ga", 0.3333, 0.5, 0.4362], ["Ga", 0.5, 0.8333, 0.4362], ["Ga", 0.5, 0.3333, 0.4362], ["Ga", 0.6667, 0.6667, 0.4362], ["Ga", 0.8333, 1.0, 0.4362], ["Ga", 0.6667, 0.1667, 0.4362], ["Ga", 0.8333, 0.5, 0.4362], ["Ga", 0.0, 0.8333, 0.4362], ["Ga", 1.0, 0.3333, 0.4362], ["N", 0.0, 0.5, 0.4225], ["N", 0.1667, 0.8333, 0.4225], ["N", 0.0, 0.0, 0.4225], ["N", 0.1667, 0.3333, 0.4225], ["N", 0.3333, 0.6667, 0.4225], ["N", 0.3333, 0.1667, 0.4225], ["N", 0.5, 0.5, 0.4225], ["N", 0.6667, 0.8333, 0.4225], ["N", 0.5, 0.0, 0.4225], ["N", 0.6667, 0.3333, 0.4225], ["N", 0.8333, 0.6667, 0.4225], ["N", 0.8333, 0.1667, 0.4225], ["Ga", 0.0, 0.5, 0.3803], ["Ga", 0.1667, 0.8333, 0.3803], ["Ga", 0.0, 0.0, 0.3803], ["Ga", 0.1667, 0.3333, 0.3803], ["Ga", 0.3333, 0.6667, 0.3803], ["Ga", 0.3333, 0.1667, 0.3803], ["Ga", 0.5, 0.5, 0.3803], ["Ga", 0.6667, 0.8333, 0.3803], ["Ga", 0.5, 0.0, 0.3803], ["Ga", 0.6667, 0.3333, 0.3803], ["Ga", 0.8333, 0.6667, 0.3803], ["Ga", 0.8333, 0.1667, 0.3803], ["N", 0.1667, 0.6667, 0.3666], ["N", 0.3333, 1.0, 0.3666], ["N", 0.1667, 0.1667, 0.3666], ["N", 0.3333, 0.5, 0.3666], ["N", 0.5, 0.8333, 0.3666], ["N", 0.5, 0.3333, 0.3666], ["N", 0.6667, 0.6667, 0.3666], ["N", 0.8333, 1.0, 0.3666], ["N", 0.6667, 0.1667, 0.3666], ["N", 0.8333, 0.5, 0.3666], ["N", 0.0, 0.8333, 0.3666], ["N", 1.0, 0.3333, 0.3666], ["H", 0.3333, 1.0, 0.3446], ["H", 0.1667, 0.1667, 0.3446], ["H", 0.3333, 0.5, 0.3446], ["H", 0.5, 0.8333, 0.3446], ["H", 0.6667, 0.6667, 0.3446], ["H", 0.6667, 0.1667, 0.3446], ["H", 0.8333, 0.5, 0.3446], ["H", 0.0, 0.8333, 0.3446], ["H", 1.0, 0.3333, 0.3446], ["Ga", 0.9967, 0.4909, 0.9985], ["Ga", 0.1579, 0.8268, 0.0007], ["Ga", 0.9979, 0.9974, 1.0], ["Ga", 0.1626, 0.3289, 0.0001], ["Ga", 0.3298, 0.6632, 0.9996], ["Ga", 0.3294, 0.1601, 0.0005], ["Ga", 0.4999, 0.4955, 0.0005], ["Ga", 0.6609, 0.8293, 0.0006], ["Ga", 0.4934, 0.9961, 0.0006], ["Ga", 0.6614, 0.3274, 0.9989], ["Ga", 0.8294, 0.6628, 0.9986], ["Ga", 0.8286, 0.1595, 0.0022], ["N", 0.1617, 0.661, 0.0131], ["N", 0.3261, 0.9938, 0.0141], ["N", 0.1654, 0.1642, 0.0137], ["N", 0.3313, 0.4965, 0.013], ["N", 0.4943, 0.83, 0.014], ["N", 0.4956, 0.3275, 0.0139], ["N", 0.6628, 0.6628, 0.014], ["N", 0.8302, 0.9937, 0.0143], ["N", 0.6617, 0.1618, 0.014], ["N", 0.8306, 0.4944, 0.0122], ["N", 0.9952, 0.83, 0.0141], ["N", 0.9968, 0.3273, 0.0143], ["Ga", 0.1659, 0.6658, 0.0554], ["Ga", 0.3323, 0.9992, 0.056], ["Ga", 0.1665, 0.1665, 0.0557], ["Ga", 0.3333, 0.4997, 0.0554], ["Ga", 0.4993, 0.833, 0.0558], ["Ga", 0.4997, 0.3327, 0.0558], ["Ga", 0.6667, 0.6664, 0.0557], ["Ga", 0.8332, 0.9989, 0.056], ["Ga", 0.6659, 0.1664, 0.0558], ["Ga", 0.8332, 0.4995, 0.0548], ["Ga", 0.9991, 0.8329, 0.0557], ["Ga", 1.0, 0.3332, 0.056], ["N", 0.0, 0.5, 0.0697], ["N", 0.1667, 0.8333, 0.0697], ["N", 0.0, 0.0, 0.0697], ["N", 0.1667, 0.3333, 0.0697], ["N", 0.3333, 0.6667, 0.0697], ["N", 0.3333, 0.1667, 0.0697], ["N", 0.5, 0.5, 0.0697], ["N", 0.6667, 0.8333, 0.0697], ["N", 0.5, 0.0, 0.0697], ["N", 0.6667, 0.3333, 0.0697], ["N", 0.8333, 0.6667, 0.0697], ["N", 0.8333, 0.1667, 0.0697], ["Ga", 0.0, 0.5, 0.1118], ["Ga", 0.1667, 0.8333, 0.1118], ["Ga", 0.0, 0.0, 0.1118], ["Ga", 0.1667, 0.3333, 0.1118], ["Ga", 0.3333, 0.6667, 0.1118], ["Ga", 0.3333, 0.1667, 0.1118], ["Ga", 0.5, 0.5, 0.1118], ["Ga", 0.6667, 0.8333, 0.1118], ["Ga", 0.5, 0.0, 0.1118], ["Ga", 0.6667, 0.3333, 0.1118], ["Ga", 0.8333, 0.6667, 0.1118], ["Ga", 0.8333, 0.1667, 0.1118], ["N", 0.1667, 0.6667, 0.1256], ["N", 0.3333, 1.0, 0.1256], ["N", 0.1667, 0.1667, 0.1256], ["N", 0.3333, 0.5, 0.1256], ["N", 0.5, 0.8333, 0.1256], ["N", 0.5, 0.3333, 0.1256], ["N", 0.6667, 0.6667, 0.1256], ["N", 0.8333, 1.0, 0.1256], ["N", 0.6667, 0.1667, 0.1256], ["N", 0.8333, 0.5, 0.1256], ["N", 0.0, 0.8333, 0.1256], ["N", 1.0, 0.3333, 0.1256], ["Ga", 0.1667, 0.6667, 0.1677], ["Ga", 0.3333, 1.0, 0.1677], ["Ga", 0.1667, 0.1667, 0.1677], ["Ga", 0.3333, 0.5, 0.1677], ["Ga", 0.5, 0.8333, 0.1677], ["Ga", 0.5, 0.3333, 0.1677], ["Ga", 0.6667, 0.6667, 0.1677], ["Ga", 0.8333, 1.0, 0.1677], ["Ga", 0.6667, 0.1667, 0.1677], ["Ga", 0.8333, 0.5, 0.1677], ["Ga", 0.0, 0.8333, 0.1677], ["Ga", 1.0, 0.3333, 0.1677], ["N", 0.0, 0.5, 0.1815], ["N", 0.1667, 0.8333, 0.1815], ["N", 0.0, 0.0, 0.1815], ["N", 0.1667, 0.3333, 0.1815], ["N", 0.3333, 0.6667, 0.1815], ["N", 0.3333, 0.1667, 0.1815], ["N", 0.5, 0.5, 0.1815], ["N", 0.6667, 0.8333, 0.1815], ["N", 0.5, 0.0, 0.1815], ["N", 0.6667, 0.3333, 0.1815], ["N", 0.8333, 0.6667, 0.1815], ["N", 0.8333, 0.1667, 0.1815], ["Ga", 0.0, 0.5, 0.2236], ["Ga", 0.1667, 0.8333, 0.2236], ["Ga", 0.0, 0.0, 0.2236], ["Ga", 0.1667, 0.3333, 0.2236], ["Ga", 0.3333, 0.6667, 0.2236], ["Ga", 0.3333, 0.1667, 0.2236], ["Ga", 0.5, 0.5, 0.2236], ["Ga", 0.6667, 0.8333, 0.2236], ["Ga", 0.5, 0.0, 0.2236], ["Ga", 0.6667, 0.3333, 0.2236], ["Ga", 0.8333, 0.6667, 0.2236], ["Ga", 0.8333, 0.1667, 0.2236], ["N", 0.1667, 0.6667, 0.2374], ["N", 0.3333, 1.0, 0.2374], ["N", 0.1667, 0.1667, 0.2374], ["N", 0.3333, 0.5, 0.2374], ["N", 0.5, 0.8333, 0.2374], ["N", 0.5, 0.3333, 0.2374], ["N", 0.6667, 0.6667, 0.2374], ["N", 0.8333, 1.0, 0.2374], ["N", 0.6667, 0.1667, 0.2374], ["N", 0.8333, 0.5, 0.2374], ["N", 0.0, 0.8333, 0.2374], ["N", 1.0, 0.3333, 0.2374], ["H", 0.3333, 1.0, 0.2594], ["H", 0.1667, 0.1667, 0.2594], ["H", 0.3333, 0.5, 0.2594], ["H", 0.5, 0.8333, 0.2594], ["H", 0.6667, 0.6667, 0.2594], ["H", 0.6667, 0.1667, 0.2594], ["H", 0.8333, 0.5, 0.2594], ["H", 0.0, 0.8333, 0.2594], ["H", 1.0, 0.3333, 0.2594], ["O", 0.8403, 0.2991, 0.9151], ["O", 0.49, 0.1232, 0.8014], ["O", 0.5146, 0.8726, 0.6897], ["Ga", 0.677, 0.0247, 0.6694], ["Ga", 0.8398, 0.8402, 0.6652], ["O", 0.5407, 0.3209, 0.9046], ["Mg", 0.2298, 0.7752, 0.7259], ["O", 0.529, 0.3703, 0.6878], ["O", 0.825, 0.9931, 0.6877], ["Mg", 0.2544, 0.6638, 0.8109], ["O", 0.0058, 0.5092, 0.6449], ["O", 0.6859, 0.3565, 0.6427], ["O", 0.6254, 0.9259, 0.8087], ["O", 0.7674, 0.9805, 0.8669], ["O", 0.0117, 0.0068, 0.8532], ["O", 0.3231, 0.2676, 0.7991], ["O", 0.2765, 0.1777, 0.8585], ["Ga", 0.3495, 0.846, 0.6657], ["Ga", 0.3527, 0.9935, 0.7776], ["Mg", 0.6931, 0.5632, 0.8299], ["Mg", 0.8174, 0.9868, 0.9369], ["Mg", 0.7066, 0.367, 0.7161], ["O", 0.6365, 0.4087, 0.7958], ["O", 0.4923, 0.6621, 0.9174], ["O", 0.3415, 0.6945, 0.7384], ["O", 0.2615, 0.822, 0.7931], ["Ga", 0.3908, 0.0952, 0.7253], ["O", 0.1914, 0.1759, 0.6861], ["Mg", 0.0513, 0.0103, 0.7609], ["Ga", 0.4845, 0.8278, 0.9393], ["Mg", 0.8036, 0.824, 0.8735], ["Mg", 0.0052, 0.6594, 0.858], ["O", 0.0744, 0.6044, 0.9005], ["Mg", 0.9478, 0.13, 0.8767], ["O", 0.3598, 0.5124, 0.6915], ["Mg", 0.6608, 0.3144, 0.8741], ["Mg", 0.6698, 0.1621, 0.9404], ["Mg", 0.6851, 0.265, 0.7742], ["Mg", 0.0088, 0.5008, 0.7577], ["Mg", 0.5163, 0.187, 0.6646], ["Mg", 0.1432, 0.1725, 0.8231], ["O", 0.8239, 0.8274, 0.9146], ["Mg", 0.2641, 0.761, 0.8798], ["Mg", 0.7194, 0.7082, 0.76], ["Mg", 0.9476, 0.3772, 0.8242], ["Ga", 0.016, 0.6788, 0.6657], ["O", 0.4562, 0.8065, 0.8679], ["Ga", 0.1735, 0.0119, 0.6688], ["O", 0.5063, 0.0063, 0.6445], ["O", 0.1577, 0.3235, 0.9596], ["O", 0.1665, 0.0022, 0.9148], ["O", 0.4737, 0.9891, 0.9607], ["Ga", 0.4847, 0.3185, 0.9421], ["O", 0.3477, 0.4693, 0.871], ["O", 0.6178, 0.6842, 0.8533], ["Ga", 0.5762, 0.7471, 0.8181], ["Mg", 0.1545, 0.658, 0.9402], ["O", 0.0028, 0.998, 0.6448], ["O", 0.7028, 0.5443, 0.7381], ["O", 0.3278, 0.8372, 0.919], ["Mg", 0.5323, 0.3955, 0.7606], ["Mg", 0.5589, 0.5579, 0.7138], ["O", 0.8422, 0.3391, 0.7431], ["O", 0.415, 0.9504, 0.7421], ["O", 0.6879, 0.1995, 0.6866], ["O", 0.6345, 0.9852, 0.9193], ["O", 0.6977, 0.0028, 0.7506], ["O", 0.8729, 0.7222, 0.8457], ["O", 0.0061, 0.0094, 0.9603], ["Ga", 0.9665, 0.2794, 0.728], ["Ga", 0.6809, 0.5126, 0.6629], ["O", 0.6454, 0.8309, 0.9612], ["O", 0.3153, 0.3143, 0.9189], ["O", 0.8468, 0.5172, 0.6874], ["O", 0.0315, 0.5595, 0.7981], ["O", 0.3464, 0.1791, 0.6437], ["Ga", 0.9533, 0.4259, 0.8886], ["O", 0.5484, 0.3795, 0.8503], ["O", 0.181, 0.6051, 0.8491], ["Ga", 0.4786, 0.6572, 0.8783], ["O", 0.1824, 0.8532, 0.6442], ["O", 0.8355, 0.1746, 0.6448], ["O", 0.6812, 0.8489, 0.6436], ["O", 0.138, 0.3552, 0.816], ["O", 0.0403, 0.8741, 0.7934], ["Mg", 0.6686, 0.6818, 0.9402], ["O", 0.5452, 0.2441, 0.7417], ["Ga", 0.0726, 0.7366, 0.7843], ["O", 0.9987, 0.3359, 0.6893], ["O", 0.3254, 0.1458, 0.9591], ["Mg", 0.516, 0.685, 0.6649], ["Ga", 0.1956, 0.4467, 0.8511], ["Mg", 0.9778, 0.8369, 0.9394], ["Ga", 0.3031, 0.5196, 0.7294], ["Ga", 0.4001, 0.3269, 0.8812], ["O", 0.1675, 0.8479, 0.8625], ["O", 0.8255, 0.6801, 0.9604], ["O", 0.3301, 0.6602, 0.9592], ["O", 0.8918, 0.8503, 0.7412], ["O", 0.5042, 0.502, 0.6434], ["O", 0.8249, 0.154, 0.9624], ["O", 0.0163, 0.3255, 0.8658], ["O", 0.1866, 0.3492, 0.6454], ["Mg", 0.3434, 0.4913, 0.9407], ["Ga", 0.8498, 0.3443, 0.6666], ["O", 0.691, 0.672, 0.6826], ["O", 0.9976, 0.1637, 0.9176], ["O", 0.3371, 0.0176, 0.689], ["Mg", 0.3024, 0.4289, 0.7881], ["O", 0.0458, 0.6871, 0.745], ["Mg", 0.0182, 0.1761, 0.6688], ["Ga", 0.3002, 0.9674, 0.9407], ["Mg", 0.1816, 0.513, 0.6676], ["O", 0.6203, 0.7583, 0.731], ["O", 0.6005, 0.1224, 0.8641], ["O", 0.8495, 0.6724, 0.642], ["O", 0.4141, 0.4696, 0.7501], ["Ga", 0.1516, 0.1584, 0.9359], ["Ga", 0.3448, 0.3365, 0.6675], ["Ga", 0.9761, 0.2994, 0.9427], ["O", 0.7888, 0.2109, 0.8025], ["O", 0.9426, 0.0378, 0.7983], ["Ga", 0.6121, 0.9773, 0.8802], ["O", 0.022, 0.476, 0.9595], ["O", 0.7246, 0.7314, 0.8012], ["O", 0.5048, 0.4851, 0.9599], ["O", 0.6245, 0.295, 0.9602], ["Ga", 0.4742, 0.2775, 0.8168], ["O", 0.4001, 0.6152, 0.8071], ["Ga", 0.5192, 0.853, 0.7327], ["Ga", 0.8098, 0.9509, 0.7271], ["Mg", 0.8933, 0.6931, 0.7197], ["O", 0.9706, 0.1242, 0.7392], ["Ga", 0.7866, 0.0493, 0.7873], ["O", 0.8557, 0.4479, 0.8576], ["Ga", 0.9126, 0.8691, 0.819], ["Mg", 0.6115, 0.0792, 0.825], ["O", 0.0022, 0.8292, 0.6856], ["O", 0.2491, 0.0447, 0.7531], ["Ga", 0.1613, 0.9992, 0.8734], ["O", 0.184, 0.6984, 0.6863], ["O", 0.3485, 0.6871, 0.6447], ["O", 0.1442, 0.821, 0.9601], ["O", 0.1286, 0.4241, 0.7462]]}, "definitions": "The barrier for holes is the channel's valence edge less the insulator's, and that for electrons is the insulator's conduction edge less the channel's. By our own rule, the glass's valence edge passes over one filled level for every 20 anions, which in oxides usually puts it 0.2 to 0.7 eV under the highest, and with nitrogen can put it further. Its conduction edge passes over up to as many empty levels that are spread over fewer than ten atoms.", "notes_on_the_results": {"known_limit": "Against 12 measured cases on GaN and SiC, ten of this method's conduction edges were within about 0.8 eV, as often high as low. MgO's was about 3 eV too low, and that of an oxide of Al and Ti 1.5 eV too high. So a change in the barrier for electrons between insulators was no better than predicting none. "}, "run_times": ["r²SCAN and HSE06 on the channel's crystal (4 atoms): 11 s on 16 vCPUs (Intel Xeon).", "melt, quench and vibrations of the glass with PET-MAD, 6 runs (126 atoms): 2,463 to 2,593 s each on 4 vCPUs (AMD EPYC).", "r²SCAN relaxation of the glass in the DFT code, 6 runs (126 atoms): 100 to 519 s each on 16 vCPUs (AMD EPYC).", "levels of the glass in the DFT code, once with HSE06 and twice with dielectric-dependent PBE0, 6 runs (126 atoms): 366 to 614 s each on 16 vCPUs (AMD EPYC, Intel Xeon).", "melt and quench of the insulator on the channel with PET-MAD, 10 runs (312 atoms): 720 to 2,148 s each on 16 vCPUs (AMD EPYC, Intel Xeon).", "r²SCAN relaxation of the stack in the DFT code, 10 runs (402 atoms): 338 to 691 s each on 16 vCPUs (AMD EPYC, Intel Xeon)."]}